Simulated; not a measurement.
{"fragment": "SiH2Cl2", "formula": "SiH2Cl2", "covered_by": "PF3*, 7 in the cell, or 4.4 a nm²", "face": "PtSi(011)", "about": "Part of a network of reactions for the thermal atomic layer deposition of PtSi on itself. The slab was cut from the crystal at rev-vdW-DF2's lattice (a = 5.657, b = 3.626, c = 5.967 Å), and is 8.2 Å thick, with its lowest 50% of atoms held and Si outermost. In rev-vdW-DF2 it had the lowest surface energy of 37 endings of 9 low-index faces that aren't polar, each in its smallest cell, at chemical potentials midway between those of the film's equilibria with its two neighbouring solids. In rev-vdW-DF2's tests of this slab with Cl, CO and an adatom, a finer k-mesh than the energies' moved an energy of adsorption by up to 0.02 eV (1.4%), and more held layers by 0.11 eV (9.7%), where the percentages are of those energies' mean size.", "method": "Plane-wave PAW DFT in our DFT code. rev-vdW-DF2 made the structures and vibrations, from starts that learned potentials proposed, and r²SCAN+rVV10, optB88-vdW and RPBE are single points on those structures. optB88-vdW is close kin to rev-vdW-DF2, so their agreement shows little. RPBE has no dispersion, so it binds large fragments too weakly, to the slab and to each other. A star marks what is adsorbed. Energies are electronic, with no zero-point energy unless they say so. PET-MAD ran with D3 dispersion. The slab is Pt48Si48, with its lowest 48 atoms held, in a cell of 1.58 nm² by 30 Å, with a dipole correction. Its k-mesh is 2×2 shifted for structures and 2×2 shifted for energies, which are extrapolated from a Gaussian smearing of 0.2 eV. Each energy had a search for lower electronic states. rev-vdW-DF2's also tested for a magnet, and the other methods have spin only where it found one. In a bond or a structure the slab's atoms are marked (s) and the layer's (l), and z is from the slab's highest atom under the layer alone. Atoms count as bonded within 1.22 times the sum of their covalent radii plus 0.1 Å, and hollows of different stacking aren't told apart. Wavenumbers are with the slab held still, so by the reduced mass the stretch of a bond to one of its atoms is too low, by up to about half where that atom is much the lighter. The layer is held still too, so the stretch of a heavy atom's bond to one of its light atoms can be several times too low. The layer's copies are spectators, and whatever the equation names is added to them. Every structure has that same count, which stay whole on the slab but are arranged anew, and its energy is taken against the layer alone, as its own search arranged it, which needn't be the lowest way. What is added can squeeze the spectators into the rest of a small cell, which can cost more than on a wide face at this coverage. Only a metal atom that is added, bare or in a complex, may bond to spectators, and not if one of its ligands is their like. Any other bond to one counts as another species, and so as another step. Whether such a layer would form, or last at a process's temperature, isn't tested here.", "the_layer_alone_in_rev-vdW-DF2": {"copies_by_their_bonds": {"P to 1 Pt": 3, "P to 1 Si": 2, "P to 2 Si": 2}}, "known_errors": ["Against 9 binding energies of H, O and small molecules on Ru, Rh and Ir, derived from measurements, the mean absolute error was 0.33 eV (29% of the mean size) in rev-vdW-DF2, 0.49 (43%) in r²SCAN+rVV10, 0.33 (29%) in optB88-vdW and 0.29 (25%) in RPBE. In rev-vdW-DF2, all of them were too strong. RPBE's error is mostly that of NH₃ and two alkanes, which it binds too weakly or not at all. In rev-vdW-DF2, 7 differences between them of over 0.2 eV (0.61 on average) were 25% off, and 100% had the right sign. So rev-vdW-DF2 missed our pass mark (0.2 eV and 25%, with differences under 50% off and 85% right in sign). Trends between faces are barely tested. No measured case had a halogen, a precursor or a large ligand, or was on Mo or a compound.", "That check is of clean faces. Among spectators only two values were checked, water's binding among O on Ru and CO's barrier to burning among O on Rh (with 0.44 of a layer, against the measured 0.5), and the mean absolute error was 0.18 eV (20% of the mean size) in rev-vdW-DF2, 0.33 (37%) in r²SCAN+rVV10, 0.18 (21%) in optB88-vdW and 0.27 (30%) in RPBE. These are too few for a pass.", "A lower arrangement may exist. A fragment that is no step's reactant has seldom had such a start.", "Of 161 random states and tops on covered faces, a search twice as long from another seed found one lower by over 0.1 eV for 29 (18%), by 1.12 eV at most, and only a higher one for 25. It found one for 1 of the 2 that had none.", "In 14 random cases with no spin in the narrower cells, VASP's r²SCAN+rVV10 gave the saddles' heights over their two ends within 0.008 eV of this program's on average (1.0% of their mean size), and 0.04 eV at worst."], "search": "The learned potential PET-MAD relaxed 56 starts, and then 32 changes to the lowest. The starts brought the free molecule down onto the layer or into a hole in it, or took its poses from the clean face, so a lower form may lie behind a barrier. Some were set aside, as a spectator rose out of contact with the slab (10 starts); a spectator broke up (1 start); one of the slab's atoms left its site (1 start). Another learned potential relaxed the lowest again. DFT relaxed 6 of the proposed structures.", "reaction": "SiH2Cl2(g) → SiH2Cl2*", "its_energy_eV": {"covered": {"rev-vdW-DF2": -0.25, "r²SCAN+rVV10": -0.29, "optB88-vdW": -0.37, "RPBE": 0.1, "range": "0.47 eV, 186% of their mean size (0.12 eV without RPBE)", "signs": "differ, but only by RPBE's"}, "clean": {"rev-vdW-DF2": -0.36, "r²SCAN+rVV10": -0.4, "optB88-vdW": -0.46, "RPBE": 0.22}}, "rise_from_the_clean_face_eV": {"rev-vdW-DF2": 0.11, "r²SCAN+rVV10": 0.12, "optB88-vdW": 0.09, "RPBE": -0.13, "range": "0.25 eV, 222% of their mean size (0.03 eV without RPBE)", "signs": "differ, but only by RPBE's"}, "in_rev-vdW-DF2": {"bonded": "it lies clear of the slab", "bonded_on_the_clean_face": "no bond to the slab", "bonds_to_the_slab_Å": "none, and the nearest contact is 4.87 Å", "own_bonds_Å": {"Cl1–Si2": 2.06, "Si2–H3": 1.48, "Si2–H4": 1.48, "Si2–Cl5": 2.06}, "bader_charge_e": 0.02, "bader_charges_e": {"Cl1": -0.74, "Si2": 2.75, "H3": -0.63, "H4": -0.62, "Cl5": -0.74}, "work_function_eV": {"the_layer_alone": 4.98, "with_it": 4.84}, "wavenumbers_cm-1": "20 23 29 37 43 73 178 500 554 578 684 840 923 2204 2229", "to_the_nearest_spectators_Å": ["Cl1–F(l) 3.36", "Cl1–F(l) 3.38", "Cl1–F(l) 3.44"], "structure_Å": "Cl1 0.00 0.00 4.73; Si2 -0.91 -1.55 5.74; H3 -0.78 -1.28 7.19; H4 -2.31 -1.65 5.28; Cl5 0.06 -3.31 5.33; F(l) 0.71 -1.95 2.08; F(l) 0.63 2.74 2.86; F(l) -2.66 -0.40 2.59"}, "run_times": ["a search for a fragment's layers with the learned potential PET-MAD (144 atoms): 4,446 s on 16 vCPUs (AMD EPYC).", "anneals by molecular dynamics, and relaxations with a learned potential, and not DFT (124 atoms): 162 s on one shared H100.", "relaxations with a learned potential, and not DFT, 2 runs (124 to 129 atoms): 1 to 2 s each on one shared H100.", "rev-vdW-DF2 relaxation of a slab in our DFT code, 11 runs (124 to 129 atoms): 294 to 1,889 s each on 16 vCPUs (AMD EPYC, Intel Xeon).", "rev-vdW-DF2 single point on a slab in our DFT code, with a search for lower electronic states, 4 runs (124 to 129 atoms): 41 to 1,807 s each on 16 vCPUs (AMD EPYC, Intel Xeon).", "a search for a fragment's poses with the learned potential PET-MAD (101 atoms): 426 s on 16 vCPUs (Intel Xeon).", "a search for a fragment's poses among spectators with the learned potential PET-MAD (129 atoms): 754 s on 16 vCPUs (AMD EPYC).", "r²SCAN+rVV10 single point on a slab in our DFT code, with a search for lower electronic states, 2 runs (124 to 129 atoms): 219 to 592 s each on 16 vCPUs (AMD EPYC, Intel Xeon).", "optB88-vdW single point on a slab in our DFT code, with a search for lower electronic states, 2 runs (124 to 129 atoms): 68 to 132 s each on 16 vCPUs (AMD EPYC, Intel Xeon).", "RPBE single point on a slab in our DFT code, with a search for lower electronic states, 2 runs (124 to 129 atoms): 43 to 67 s each on 16 vCPUs (AMD EPYC, Intel Xeon).", "rev-vdW-DF2 force constants of an adsorbate by finite differences in our DFT code (129 atoms): 806 s on 16 vCPUs (AMD EPYC)."]}